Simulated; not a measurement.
{"formula": "ZnPdF6", "space_group": "R-3", "property": "point defect", "of": {"defect": "interstitial F"}, "method": {"name": "r²SCAN supercell at one k-point, searched from several starting structures in PBEsol, relaxed in VASP, given its energies by single points in our DFT code, corrected for its size, and set against HSE06's band edges", "program": "VASP 6.6.1 for the supercells' structures, with our DFT code for their energies, our DFT code for the band edges and the permittivity, and pydefect 0.10.1 for the correction", "known_error": "This sort of defect wasn't checked systematically, but donors' levels deeper than 0.1 eV were 0.4 eV from measured ones on average, and anion vacancies' 0.6 eV; formation energies were 0.5 eV off for Schottky and Frenkel pairs, nearly all in halides, and a like calculation of neutral oxygen vacancies was 0.8 eV off. All those tests but the oxygen vacancies' had VASP's energies for the supercells, and not our DFT code's. The cells weren't relaxed again in our DFT code, which would usually change the energies only slightly. A capture's relaxation and emission peak are more sensitive to that."}, "notes": ["Charges from +1 to −1 were calculated, in a supercell of 64 atoms whose images lie 9.9 Å apart. There, at one mean-value k-point, away from Γ, VASP relaxed eleven defect structures with PBEsol, and then, with r²SCAN, the best at each charge that the defect held. A relaxation stops, often at its first step in the second functional, once it is predicted to gain under 4 meV more in the first or 8 meV in the second, and that gain is counted. One that runs out of steps may have up to 50 meV left. The size correction (after Kumagai and Oba) uses a static permittivity of 6.0 to 7.0 by axis.", "F₂ is taken as no richer than at 1000 K and 1 bar, and all else is at 0 K.", "The remaining notes are on the crystal's structure and ground state.", "In our tests on compounds of Rh, Ir, Pd, Pt or Au with oxygen or a halogen, the gap in r²SCAN was typically 30 to 50% narrower than HSE06's, which may itself be too wide."], "caution": "Some of these results are doubtful; see the notes after them.", "values": {"host_band_gap_eV": 3.87, "stable_charges": [1, 0, -1], "transition_levels": [{"charges": "+1/0", "above_valence_band_eV": 0.86, "below_conduction_band_eV": 3.0}, {"charges": "0/-1", "above_valence_band_eV": 2.85, "below_conduction_band_eV": 1.01}], "formation_energy_with_fermi_level_at_valence_band_top_eV": {"+1": 1.76, "0": 2.62, "-1": 5.47}, "formation_energy_with_fermi_level_in_mid_gap_eV": 2.62, "growth_for_these_energies": {"favours_the_defect": "most", "chemical_potentials_from_elements_at_0_K_eV": {"F": -1.09}, "in_equilibrium_with": ["F₂ gas at 1000 K and 1 bar"]}, "opposite_growth": {"chemical_potentials_from_elements_at_0_K_eV": {"F": -1.51}, "in_equilibrium_with": ["solid ZnF₂ from the Materials Project", "solid PdF₃ from our own calculations"], "adds_to_formation_energy_eV": 0.42}, "unpaired_electrons": {"+1": null, "0": 1, "-1": 0}, "capture_of_a_carrier": {"charge_before": -1, "captures": "hole", "zero_phonon_line_eV": 2.85, "relaxation_energy_eV": null, "mean_phonon_energy_meV": null, "huang_rhys_factor": null, "classical_barrier_to_nonradiative_capture_eV": null, "emission_peak_if_radiative_eV": null, "emission_width_at_300_K_eV": null}}, "structure": {"cell": {"a": 4.954, "c": 13.646}, "sites": [["Zn", "3a", 0, 0, 0], ["Pd", "3b", 0, 0, 0.5], ["F", "18f", 0.0102, 0.3594, 0.2485]], "relaxed_in": "r²SCAN", "starting_structure": "a measured one from the Crystallography Open Database"}, "ground_state": {"method": "r²SCAN", "program": "our DFT code", "energy_above_hull_meV_per_atom": 0, "magnetic_order": "none"}, "notes_on_the_results": {"notes": ["Aligned by the mean electrostatic potential, HSE06's valence-band top lies 1.31 eV below r²SCAN's, and its conduction-band bottom 0.46 eV above r²SCAN's, whose gap is 2.09 eV with the supercell's settings. Unless it is said below, a deep level stays put while those edges move, so its depth changes by that edge's shift.", "The formation energies and levels are from single points in our DFT code with r²SCAN, at the same k-point, on the structures that VASP relaxed: the perfect cell's and the defect's at charges of +1, 0 and −1. The elements' energies are our DFT code's too, as the chemical potentials are. The structures, the spins, the orbitals that decide which states count and the relaxation that follows a capture are VASP's. So are r²SCAN's own gap and band edges above, and the energy by which the perfect crystal traps a carrier, which therefore compares only roughly with the energies here.", "At a charge of −1, it has 1 Zn at 1.87 Å, and one F atom has moved 1.1 Å away from it. At a charge of 0, with one unpaired electron and 68% of the atoms' spin on one F, it has 2 F at 1.94 to 2.05 Å and 1 Zn at 2.27 Å, and one F atom has moved 0.7 Å away from it. At a charge of +1, it has 2 F at 1.74 to 1.79 Å.", "From its element at 0 K, whatever else that would form, it costs 1.09 eV less.", "At a charge of −1 the defect can capture a hole from the valence-band top, which frees 2.85 eV. The energy that the atoms then give to phonons is uncertain, since before they move the captured carrier may lie partly in a band, so it isn't given, and nor is what follows from it. Any error in HSE06's gap passes into these energies. The hole is taken from its band's edge, though by this method it first traps itself in this crystal, by 0.36 eV, which would lower the zero-phonon line by as much.", "The spin isn't settled, since with two unpaired electrons the charge of +1 lies only about 0.15 eV higher than with none.", "The level (+1/0) lies inside r²SCAN's own valence band, and would leave the gap if it moved with that edge to HSE06's. Each charge's spin was chosen at a k-point that splits degenerate levels, and in PBEsol unless another came close there, so a higher one may be the true one. Only its likeliest places were calculated, so a lower one may have been missed. Only the nearest neighbours are listed, so longer bonds may be left out. In such a compound of Pd, HSE06's gap may be too wide as well as too narrow, and the levels' depths err with it. The edges' error also passes into the formation energies of charged states, and of those with a shallow or localised carrier."]}, "run_times": {"this_property": ["Our DFT code, r²SCAN single point (8 atoms, 100 k-points): 5 s on 4 vCPUs (AMD EPYC).", "Our DFT code, HSE06 single point with band energies (8 atoms, 100 k-points, bands at 1 k-point): 22 s on 16 vCPUs (AMD EPYC).", "Our DFT code, r²SCAN single point with band energies (8 atoms, 6×6×6 k-mesh, bands at 4 k-points): 6 s on 4 vCPUs (AMD EPYC).", "Our DFT code, r²SCAN DFPT Γ-point phonons, permittivity and Born charges with their ground state (8 atoms, 196 k-points, further k-points of its own for the field's response): 17 s on 16 vCPUs (AMD EPYC).", "pydefect, finite-size charge corrections, 13 runs: 2 to 4 s each on 4 vCPUs (AMD EPYC), summing to 33 s.", "Our DFT code, r²SCAN single point, 4 runs (1 k-point): from 15 s (65 atoms, charged cell) to 56 s (64 atoms) on 4 vCPUs (Intel Xeon), summing to 2.0 min.", "Its runs, timed or not, include those on the perfect crystal, and any on an element, but not those behind its hull of competing phases."]}}